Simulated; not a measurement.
{"formula": "CrMnB", "space_group": "C2/m", "property": "altermagnetism and spin splitting", "method": {"name": "r²SCAN", "program": "dft", "known_error": "Its classing of a given order agreed with a second analysis for all 137 antiferromagnets in our tests, so it is as sure as the calculated order and structure."}, "notes": ["These values belong to the calculated collinear order, which may well not be the real one, and another order would have others.", "In the calculated order, spins are opposed in all of the Cr–Cr pairs at 2.40 Å and in all of the Mn–Mn pairs at 2.44 Å. The real crystal's pattern can be another.", "The remaining notes are on the crystal's structure and ground state.", "r²SCAN puts the magnetic metals Cr, Fe and Co too low in energy beside many of their compounds, so one that has been made can seem unstable, most of all where that element is among its competing phases.", "r²SCAN can give a metal moments that are too large, or that the real one lacks, and can choose the wrong order."], "values": {"is_altermagnet": false, "largest_spin_moment_within_a_sphere_μB": 2.04}, "structure": {"cell": {"a": 7.221, "b": 4.281, "c": 5.148, "beta": 134.39}, "sites": [["Cr", "4i", 0.1611, 0, 0.4905], ["Mn", "4i", 0.3277, 0, 0.1684], ["B", "4g", 0, 0.278, 0]], "relaxed_in": "r²SCAN", "starting_structure": "a calculated one, made by putting other elements into a structure from the Materials Project or the Crystallography Open Database and relaxing it with the learned potential PET-OMat"}, "ground_state": {"method": "r²SCAN", "program": "dft", "energy_above_hull_meV_per_atom": 63, "magnetic_order": "antiferromagnetic"}, "notes_on_the_results": {"notes": ["It isn't an altermagnet, since a translation takes one spin's atoms to the other's, which makes the two spins' bands the same at every k-point. None of the orders that were searched is one.", "The remaining notes are on the crystal's structure and ground state.", "The crystal's relaxation began in space group Fmmm with 6 atoms in the primitive cell, and didn't keep that symmetry."]}}